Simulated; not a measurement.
{"material": "amorphous Si₆₄Zr₂₃B₁₃ oxide", "family": "silicate glasses and oxynitrides", "design": {"base": "Si", "second": "B", "second_percent": 13, "third": "Zr", "third_percent": 23, "fourth": null, "fourth_percent": 0, "nitrogen": 0}, "nominal_atomic_percent": {"B": 4.43, "O": 65.93, "Si": 21.81, "Zr": 7.84}, "method": "One cell of this glass, which learned potentials quenched from the melt and DFT then relaxed. One cell's values scatter about the glass's. Springs kept the hot anions from pairing. So fast a quench leaves more disorder than a real glass has, and the composition may really crystallise or unmix. VASP then calculated the cells in r²SCAN+rVV10 at one k-point, without spin. A cell counts as relaxed if no force is over 0.15 eV/Å. A learned potential proposes how the ions follow a strain or a field, and directions in which it slides are pinned. That can leave one cell's modulus a fifth too high. The moduli are Voigt's averages, an upper bound. Neighbours are counted within 1.32 times the cation's usual distance to its three nearest anions, and their means are over the cations. The mean bond length averages each kind of bond's median. The formation energy is from the elements' crystals and molecules, whose runs had their own cutoff and k-meshes, with no correction. The electrons' responses are plain r²SCAN's. The spectrum is of independent electrons on a finer mesh, with the empty bands raised by HSE06's shift. Tauc's line is fitted where α is 30,000 to 200,000 per cm, and no gap is given where it ends well below the cells' lowest transitions. The index is at 633 nm, from ε∞ in a finite field, with that spectrum's dispersion.", "check_against_measurements": {"summary": "Against measurements on dense films and bulk glasses of oxides and oxynitrides, this method's mean error, and its root-mean-square error in a change, were: density 1% low and 5% (45 cases); Young's modulus 18% low and 21% (29 cases); index 1% high and 3% (34 cases); dielectric constant κ 3% low and 37% (76 cases); Tauc gap 13% low and 23% (31 cases, and 1 with no value). Over amorphous materials of all sorts, they were 1% high and 2% for 50 bond lengths, and 1% high and 13% for 53 coordination numbers. No formation energy or thermal conductivity was compared.", "properties": {"density": {"bar": "met", "least_change_taken_as_resolved": "12%"}, "Young's modulus": {"bar": "missed, with an error in a change of 21% (23% among films), against a bar of 11% and 64% for predicting no change", "least_change_taken_as_resolved": "26%"}, "refractive index": {"bar": "missed, with an error in a change of 4.1% among films, against a bar of 3.5% and 19% for predicting no change", "least_change_taken_as_resolved": "7%"}, "dielectric constant κ": {"bar": "missed, with an error in a change of 37% (45% among films), against a bar of 15% and 90% for predicting no change", "least_change_taken_as_resolved": "57%"}, "Tauc gap": {"bar": "missed, with an error in a change of 23%, against a bar of 9% and 39% for predicting no change", "least_change_taken_as_resolved": "26%"}, "mean bond length": {"bar": "missed, with an error in a change of 2.7% among films, against a bar of 2% and 22% for predicting no change", "least_change_taken_as_resolved": "4%"}, "mean coordination number": {"bar": "missed, with an error in a change of 13% (15% among films), against a bar of 10% and 69% for predicting no change", "least_change_taken_as_resolved": "17%"}}}, "atoms_in_the_cell": {"B": 4, "O": 66, "Si": 22, "Zr": 8}, "density_g_per_cm3": 2.97, "youngs_modulus_gpa": 76.509, "mean_coordination": 4.235, "mean_bond_length_angstrom": 1.748, "formation_energy_ev_per_atom": -3.057, "static_dielectric_constant": 6.327, "refractive_index": 1.641, "tauc_gap_ev": 5.813, "bulk_modulus_gpa": 46.768, "shear_modulus_gpa": 31.168, "electronic_dielectric_constant": 2.645, "hse06_gap_between_levels_at_gamma_ev": 5.195, "failures": [], "structure_from_the_learned_potential": {"cubic_cell_side_angstrom": 11.119, "positions_angstrom": {"B": [[7.226, 4.367, 3.088], [1.478, 4.407, 7.774], [9.339, 10.952, 2.628], [3.418, 0.002, 9.89]], "O": [[4.571, 7.914, 0.216], [7.645, 4.739, 7.225], [9.892, 4.76, 5.815], [3.276, 5.957, 2.577], [3.522, 10.628, 2.28], [6.914, 8.869, 0.304], [5.697, 0.43, 4.695], [9.455, 3.571, 9.277], [7.251, 3.271, 2.316], [11.011, 7.172, 4.023], [0.899, 5.013, 1.796], [6.481, 5.529, 2.806], [10.742, 8.396, 0.977], [6.325, 9.038, 5.312], [9.246, 2.233, 5.416], [0.667, 10.392, 10.699], [1.919, 8.688, 3.263], [0.844, 8.941, 5.662], [3.884, 9.62, 4.644], [7.872, 1.45, 10.203], [8.101, 7.952, 9.291], [2.05, 10.791, 6.999], [4.208, 6.599, 9.008], [3.215, 8.398, 7.128], [10.716, 0.123, 5.949], [3.086, 3.671, 1.174], [8.707, 0.645, 7.622], [8.987, 0.883, 2.03], [5.467, 2.72, 0.317], [1.786, 3.49, 6.79], [2.298, 6.746, 5.012], [0.866, 3.993, 8.916], [10.793, 2.129, 7.566], [7.497, 4.231, 10.923], [8.034, 6.767, 5.633], [1.789, 1.25, 1.05], [5.395, 8.241, 2.593], [6.415, 1.684, 7.987], [1.822, 5.713, 7.64], [9.191, 9.95, 10.638], [3.028, 4.314, 4.541], [6.216, 0.277, 1.532], [9.903, 3.774, 0.716], [5.99, 2.975, 5.28], [7.815, 7.756, 2.785], [4.213, 4.4, 6.839], [9.641, 6.476, 7.723], [2.688, 6.007, 0.05], [9.409, 5.977, 10.329], [10.374, 3.636, 3.382], [4.732, 10.517, 6.895], [3.671, 2.01, 5.634], [10.718, 8.165, 9.499], [5.318, 5.551, 0.105], [4.741, 6.389, 4.966], [1.714, 11.056, 4.344], [0.023, 1.782, 10.187], [3.561, 10.035, 9.105], [8.002, 4.39, 4.217], [2.43, 0.924, 9.678], [5.499, 4.045, 9.115], [9.683, 9.885, 3.189], [9.531, 5.848, 2.113], [4.211, 0.123, 10.991], [7.036, 10.388, 9.159], [4.454, 2.111, 3.136]], "Si": [[10.664, 9.242, 10.738], [9.506, 7.127, 9.174], [2.457, 5.113, 1.402], [10.482, 4.56, 2.038], [5.211, 10.185, 5.391], [7.515, 0.798, 8.75], [10.866, 2.825, 8.996], [3.155, 3.504, 5.946], [1.183, 0.825, 10.751], [1.034, 10.554, 5.756], [5.002, 1.896, 4.636], [7.787, 9.32, 10.107], [2.753, 10.054, 3.576], [9.078, 4.418, 10.586], [3.406, 5.844, 4.174], [5.885, 4.072, 10.628], [4.086, 6.566, 10.589], [9.396, 3.692, 4.685], [9.815, 1.282, 6.625], [8.792, 5.692, 6.585], [3.346, 9.947, 7.505], [1.223, 7.882, 4.512]], "Zr": [[6.6, 7.314, 4.431], [6.126, 3.499, 7.251], [9.823, 7.772, 2.591], [6.347, 7.073, 1.394], [7.367, 1.787, 0.993], [3.521, 6.492, 7.165], [5.077, 9.839, 1.17], [3.733, 1.813, 1.345]]}}, "structure_relaxed_by_dft": {"cubic_cell_side_angstrom": 11.101, "positions_angstrom": {"B": [[7.211, 4.351, 3.091], [1.466, 4.407, 7.757], [9.359, 10.94, 2.633], [3.417, 0.027, 9.893]], "O": [[4.563, 7.906, 0.225], [7.624, 4.743, 7.21], [9.888, 4.728, 5.812], [3.273, 5.96, 2.561], [3.52, 10.613, 2.281], [6.917, 8.802, 0.294], [5.696, 0.432, 4.684], [9.418, 3.584, 9.255], [7.241, 3.247, 2.324], [10.993, 7.132, 4.031], [0.888, 5.02, 1.793], [6.464, 5.508, 2.799], [10.724, 8.381, 0.978], [6.332, 9.027, 5.32], [9.213, 2.208, 5.399], [0.672, 10.382, 10.673], [1.912, 8.667, 3.263], [0.843, 8.919, 5.663], [3.886, 9.602, 4.642], [7.859, 1.466, 10.182], [8.105, 7.951, 9.225], [2.045, 10.781, 7.0], [4.229, 6.599, 8.99], [3.218, 8.393, 7.116], [10.692, 0.108, 5.955], [3.074, 3.687, 1.141], [8.685, 0.625, 7.624], [9.018, 0.886, 2.021], [5.464, 2.706, 0.324], [1.767, 3.488, 6.765], [2.311, 6.735, 5.009], [0.856, 3.989, 8.903], [10.751, 2.139, 7.546], [7.47, 4.264, 10.916], [8.06, 6.761, 5.614], [1.76, 1.248, 1.065], [5.388, 8.222, 2.598], [6.386, 1.673, 7.968], [1.83, 5.711, 7.629], [9.176, 9.929, 10.614], [3.035, 4.308, 4.522], [6.258, 0.233, 1.526], [9.873, 3.767, 0.71], [5.98, 2.988, 5.259], [7.804, 7.742, 2.783], [4.192, 4.387, 6.833], [9.661, 6.443, 7.711], [2.659, 6.024, 0.034], [9.389, 5.992, 10.323], [10.359, 3.621, 3.373], [4.734, 10.513, 6.895], [3.666, 2.001, 5.617], [10.724, 8.155, 9.475], [5.279, 5.533, 0.112], [4.755, 6.376, 4.952], [1.712, 11.035, 4.344], [11.1, 1.784, 10.166], [3.544, 10.039, 9.107], [7.991, 4.376, 4.218], [2.433, 0.964, 9.687], [5.476, 4.037, 9.1], [9.69, 9.871, 3.201], [9.496, 5.836, 2.11], [4.217, 0.146, 10.992], [6.998, 10.374, 9.169], [4.462, 2.108, 3.111]], "Si": [[10.655, 9.227, 10.716], [9.511, 7.121, 9.147], [2.441, 5.127, 1.388], [10.457, 4.552, 2.033], [5.212, 10.173, 5.391], [7.486, 0.792, 8.741], [10.826, 2.831, 8.978], [3.138, 3.493, 5.928], [1.165, 0.837, 10.736], [1.031, 10.535, 5.758], [4.998, 1.898, 4.615], [7.773, 9.291, 10.083], [2.752, 10.033, 3.576], [9.051, 4.432, 10.569], [3.415, 5.837, 4.158], [5.864, 4.063, 10.617], [4.07, 6.567, 10.568], [9.383, 3.669, 4.68], [9.782, 1.266, 6.617], [8.795, 5.676, 6.574], [3.346, 9.941, 7.505], [1.221, 7.857, 4.515]], "Zr": [[6.606, 7.306, 4.429], [6.106, 3.494, 7.24], [9.809, 7.756, 2.597], [6.335, 7.04, 1.388], [7.374, 1.77, 1.001], [3.531, 6.486, 7.15], [5.07, 9.812, 1.184], [3.701, 1.828, 1.332]]}}, "run_times": ["melt and quench on the learned potential PET-MAD-S 1.6 (with VASP's single points, to correct its pressure), 6 runs (99 to 100 atoms): 6,060 to 8,789 s each on 4 vCPUs (AMD EPYC).", "r²SCAN+rVV10 relaxation in VASP, 6 runs (99 to 100 atoms): 344 to 1,325 s each on 16 vCPUs (AMD EPYC, Intel Xeon).", "r²SCAN response to a field in VASP, 4 runs (99 to 100 atoms): 915 to 2,468 s each on 16 vCPUs (AMD EPYC, Intel Xeon).", "r²SCAN response to a field in VASP (again, by damped steps, as the Born charges had missed their sum rule), 2 runs (99 to 100 atoms): 2,139 to 2,649 s each on 16 vCPUs (AMD EPYC).", "r²SCAN+rVV10 force constants in VASP, 4 runs (99 to 100 atoms): 369 to 708 s each on 16 vCPUs (AMD EPYC, Intel Xeon).", "r²SCAN+rVV10 elastic constants in VASP, 6 runs (99 to 100 atoms): 882 to 1,860 s each on 16 vCPUs (AMD EPYC, Intel Xeon).", "HSE06 levels in VASP, 4 runs (99 to 100 atoms): 175 to 199 s each on 16 vCPUs (AMD EPYC).", "r²SCAN optical spectrum in VASP, 4 runs (99 to 100 atoms): 356 to 986 s each on 16 vCPUs (AMD EPYC, Intel Xeon)."]}